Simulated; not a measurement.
{"formula": "Tl2Hg3Se4", "space_group": "C2/c", "property": "an insulator's quasiparticle gap, as photoemission measures it", "method": {"name": "G₀W₀, starting from the crystal as relaxed in r²SCAN+rVV10", "program": "dft", "settings": {"start": "r²SCAN"}, "as_run": ["G₀W₀ from r²SCAN, by the DFT code, on the structure that r²SCAN+rVV10 relaxed in the DFT code, with the screening's full dependence on frequency and without spin–orbit coupling or phonons."], "by_quantity": ["band gap, least direct gap: G₀W₀ from r²SCAN"], "in_general": "One step of many-body perturbation theory corrects a starting functional's band edges for screened exchange and correlation. Excitons, phonons and spin–orbit coupling, which usually lower absorption edges, are left out. Started from r²SCAN it averaged 0.1 eV above 24 simple solids' measured gaps, and started from HSE06 0.3, scattering by 0.2. From r²SCAN, shallow filled d levels left gaps too narrow, by 1.4 eV in CuCl and 0.5 in ZnO, probably partly because our basis is incomplete. The DFT code calculates the quasiparticle levels. Our own scripts extrapolate them in plane waves and k-points, interpolate the corrections onto the crystal's denser bands, and for heavy atoms may estimate spin–orbit coupling from its effect in r²SCAN."}, "notes": ["G₀W₀ from r²SCAN, by the DFT code, on the structure that r²SCAN+rVV10 relaxed in the DFT code, with the screening's full dependence on frequency and without spin–orbit coupling or phonons."], "caution": "Some of these results are doubtful; see the notes after them.", "values": {"band_gap_by_G₀W₀_from_r²SCAN_in_eV": 1.92, "least_direct_gap_by_G₀W₀_from_r²SCAN_in_eV": 2.0, "excess_of_the_least_direct_gap_over_the_band_gap_by_G₀W₀_from_r²SCAN_in_eV": 0.08}, "structure": {"cell": {"a": 12.01, "b": 6.972, "c": 13.282, "beta": 116.2}, "sites": [["Tl", "8f", 0.1661, 0.0861, 0.0472], ["Hg", "4e", 0, 0.1349, 0.25], ["Hg", "8f", 0.0572, 0.3802, 0.6528], ["Se", "8f", 0.0987, 0.3597, 0.4325], ["Se", "8f", 0.1839, 0.1026, 0.7624]], "relaxed_in": "r²SCAN+rVV10", "starting_structure": "a measured one from the Crystallography Open Database"}, "notes_on_the_results": {"notes": ["Band gap by G₀W₀: 1.92 eV, indirect, from a point near k = (0.81, 0.38, −0.26) to Γ. The least direct gap is 2.00 eV, at Γ. Here k is in the reciprocal axes of the conventional cell.", "In r²SCAN without rVV10, G₀W₀'s two edge states lie 1.38 eV apart. With bare exact exchange in place of r²SCAN's exchange and correlation they would lie 6.6 eV apart, so screening takes back 4.6 eV. The quasiparticles' weights Z are 0.76 at the top and 0.79 at the bottom.", "Convergence: 15 k-points, with the screening and the empty bands cut off at 100 eV, give an unconverged 1.92 eV. Extrapolating the mesh, from 8 and 15 points, changes that by +0.01 eV. Extrapolating the basis, by runs with harder PAW files and cutoffs of up to 260 eV on a coarser mesh, and by a remainder that is fitted to higher cutoffs in small cells, changes it by 0.00 eV. An edge lies between the mesh's points, where the correction is interpolated. The numerical error is about ±0.06 eV, mostly from the basis.", "Spin–orbit coupling narrows r²SCAN's gap by 0.02 eV, and with its effect on each edge G₀W₀ would give about 1.90 eV."], "on_the_method": {"caveats": ["An edge lies between the mesh's points, where the correction is interpolated. The numerical error is about ±0.06 eV, mostly from the basis."], "uncertainty_of_the_calculation": {"band gap": "0.06 eV"}}}, "run_times": {"this_calculation": ["G₀W₀@r²SCAN quasiparticle energies with their ground state, 2 runs (18 atoms): 30 s (2×2×2 k-mesh, 1,283 bands, 100 eV screening cutoff) and 2.1 min (3 k-points, 2,567 bands, 165 eV screening cutoff) on 16 vCPUs.", "G₀W₀@r²SCAN quasiparticle energies with their ground state, 2 runs (18 atoms): 31 s (15 k-points, 1,283 bands, 100 eV screening cutoff) and 4.5 min (3 k-points, 4,916 bands, 260 eV screening cutoff) on 60 vCPUs (AMD EPYC).", "G₀W₀@r²SCAN quasiparticle energies with their ground state, 2 runs (18 atoms, 3 k-points): 36 s (1,283 bands, 100 eV screening cutoff) and 58 s (1,385 bands, 105 eV screening cutoff) on 4 vCPUs (AMD EPYC).", "r²SCAN+rVV10 single point with band energies, 2 runs (18 atoms, 24 k-points): 13 s (bands at 2 k-points) and 14 s (bands at 6 k-points) on 4 vCPUs (AMD EPYC).", "r²SCAN single point (18 atoms, 24 k-points): 13 s on 4 vCPUs (AMD EPYC).", "r²SCAN single point (18 atoms, 81 k-points): 30 s on 16 vCPUs (Intel Xeon).", "r²SCAN single point with band energies, 2 runs (18 atoms, 24 k-points): 36 s (bands at 34 k-points) and 71 s (bands at 55 k-points) on 16 vCPUs (Intel Xeon).", "r²SCAN single point with band energies, 2 runs (18 atoms, 24 k-points): 11 s (bands at 2 k-points) and 28 s (bands at 15 k-points) on 4 vCPUs (AMD EPYC).", "r²SCAN+SOC single point with band energies (18 atoms, 24 k-points, with a search for the band edges over many further k-points): 63 s on 16 vCPUs (Intel Xeon).", "Together these used 6.8 vCPU-hours."]}}